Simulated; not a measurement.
{"material": "Pm-3m TiRe(111) on Fm-3m Ni(111)", "family": "joints between two conductors", "design": {"substrate": "Ni", "film": "TiRe", "fit": 1}, "method": "One abrupt interface between two stoichiometric slabs in vacuum, at 0 K, with the film strained to the substrate. Indices are on the axes of each space group's standard setting. Each crystal was relaxed beforehand in r²SCAN+rVV10 in VASP. The learned potential PET-MAD ranked its faces and endings, and with D3 chose the arrangement, and but for magnetic metals and some other magnets set the film's thinning and inner displacements and each slab's far face, which DFT holds as they are. r²SCAN+rVV10 in our DFT code (PAW, 480 eV, dipole correction) relaxed up to 6 Å on each side of the interface, and the same atoms of each slab alone, for up to three pairs of endings. The values are those of the pair with the highest work of separation less the cost of its two cuts, which is the potential's less what the bare slabs gain in DFT.", "check_against_measurements": {"summary": "The works were compared with published values for 30 pairs. The 6 pairs of solid elements, whose values rest on estimated surface energies, were 0.27 J/m² off (root mean square), but the 24 of a metal on a carbide, nitride or boride, mostly measured as liquid drops and then raised by 28% (the median by which the solid metals' calculated surface energies exceed their liquids' measured surface tensions), were 1.3 J/m² too high on average, and their differences hardly beat predicting none (1.15 against 1.26 J/m²). The work functions of 41 faces, nearly all of elements, were 0.31 eV off, and 0.11 eV too low on average. Works between other compounds, and the distance, are unchecked. About a fifth of the library was added after this comparison: most of its magnets, ordered alloys and semimetals, every crystal of over 24 atoms, and those with Pr, Nd or a noble gas.", "properties": {"work of separation": {"bar": "missed, with an error in a change of 1.18 J/m², against a bar of 0.45 and 1.44 for predicting no change", "least_change_taken_as_resolved": "1.45 J/m²"}, "contact potential": {"bar": "missed, with an error in a change of 0.41 eV, against a bar of 0.30 and 0.82 for predicting no change", "least_change_taken_as_resolved": "0.45 eV"}}}, "warnings": ["Nothing tests how far the two crystals would react in time, or whether this interface could be grown. Other faces, endings or oxygen contents can give very different values."], "substrate": {"formula": "Ni", "space_group": "Fm-3m", "lattice_lengths_A": [3.469, 3.469, 3.469], "face": "(111)", "cells_in_the_ending": 1, "outer_planes_before_relaxing": "Ni, Ni at 2.0 Å", "bare_work_function_eV": 4.98}, "film": {"formula": "TiRe", "space_group": "Pm-3m", "lattice_lengths_A": [3.097, 3.097, 3.097], "face": "(111)", "cells_in_the_ending": 1, "outer_planes_before_relaxing": "Re, Ti at 0.9 Å, Re at 1.8 Å, Ti at 2.7 Å", "on_the_relaxed_bare_face": "each element's outermost atom lies at a depth of 0.0 Å for Re and 0.6 Å for Ti", "note": "The lattice lengths are the unstrained crystal's, and the bare levels the strained film's.", "bare_work_function_eV": 4.46}, "fit": "1 cell of TiRe(111) on 3 of Ni(111), with [1-10] along [1-21], in 15.6 Å² and 32 atoms; the film is strained by −3.0% and −3.0% in the plane and +3.6% along its normal", "values": {"work_of_separation_J_per_m2": 4.58, "shortest_distance_across_A": 2.43, "contact_potential_eV": -0.53}, "standard_errors": {}, "definitions": {"work_of_separation_J_per_m2": "The energy to part the interface into two relaxed slabs, with the film still strained.", "shortest_distance_across_A": "The shortest distance between an atom of the substrate and one of the film.", "contact_potential_eV": "The film's work function less the substrate's, on the bare faces that join."}, "search": ["the learned potential PET-MAD, with D3's dispersion, relaxed 32 placings of 2 pairs of endings, and has a work of separation of 5.51 J/m² for this one", "TiRe ends, before relaxing and in one cell of its face, in Re, Ti at 0.9 Å, Re at 1.8 Å, Ti at 2.7 Å", "in the search, ferromagnetic Ni kept its bulk's structure throughout"], "other_endings": ["in the same DFT with TiRe ending in Ti, Re at 0.9 Å, Ti at 1.8 Å, Re at 2.7 Å, which ranks 0.47 J/m² behind: contact potential −1.34 eV and work of separation 4.11 J/m², with a bare work function of 3.64 eV for TiRe and Ti–Ni nearest across (its joined cell's furthest atom, of Ti, moved 0.22 Å)"], "bonding": "shortest distance across 2.43 Å (Re–Ni, the film's atom first); contacts within 1.17 times their covalent radii and 0.7 Å of both atoms' shortest: Re–Ni 19.2 per nm² at 2.43–2.44 Å, Ti–Ni 19.2 per nm² at 2.86–2.89 Å", "structure": {"cell_A": [[0.0, 4.249, 0.0], [-3.679, -2.124, 0.0], [0.0, 0.0, 38.4]], "symbols": "Ni Ni Ni Ni Ni Ni Ni Ni Ni Ni Ni Ni Ni Ni Ni Ni Ni Ni Ti Re Ti Re Ti Re Ti Re Ti Re Ti Re Ti Re", "substrate_atoms": 18, "positions_from_the_learned_potential_A": [[-1.23, 0.71, 7.41], [-2.45, 1.42, 9.41], [-2.45, 0.0, 11.42], [-1.23, 0.71, 13.42], [-2.45, 1.42, 15.42], [-2.45, 0.0, 17.42], [-2.45, -1.42, 7.41], [-3.68, -0.71, 9.41], [0.0, 0.0, 11.42], [-2.45, 2.83, 13.42], [0.0, 1.42, 15.42], [0.0, 0.0, 17.42], [-0.0, 2.83, 7.41], [-1.23, 3.54, 9.41], [-1.23, 2.12, 11.42], [-3.68, 0.71, 13.42], [-1.23, 3.54, 15.42], [-1.23, 2.12, 17.42], [-2.46, -1.42, 30.99], [-1.23, 0.71, 30.04], [-0.0, 2.83, 29.21], [-2.46, -1.42, 28.32], [-1.23, 0.71, 27.34], [-0.0, 2.83, 26.44], [-2.45, 2.83, 25.53], [-1.23, 0.71, 24.6], [-3.68, 0.71, 23.68], [-2.45, 2.83, 22.74], [-1.23, 0.71, 21.92], [-3.68, 0.71, 20.79], [-2.45, -1.41, 19.92], [-1.22, 0.71, 19.37]], "relaxed_positions_A": [[-1.23, 0.71, 7.41], [-2.45, 1.42, 9.41], [-2.45, 0.0, 11.42], [-1.22, 0.71, 13.4], [-2.44, 1.41, 15.41], [-2.47, -0.02, 17.43], [-2.45, -1.42, 7.41], [-3.68, -0.71, 9.41], [0.0, 0.0, 11.42], [-2.45, 2.83, 13.42], [0.0, 1.41, 15.41], [0.03, -0.02, 17.43], [0.0, 2.83, 7.41], [-1.23, 3.54, 9.41], [-1.23, 2.12, 11.42], [-3.68, 0.71, 13.42], [-1.22, 3.55, 15.4], [-1.22, 2.14, 17.42], [-2.46, -1.42, 31.02], [-1.24, 0.7, 30.07], [-0.01, 2.83, 29.24], [-2.46, -1.42, 28.35], [-1.23, 0.71, 27.37], [-0.0, 2.83, 26.46], [-2.46, 2.83, 25.55], [-1.23, 0.7, 24.63], [-3.68, 0.71, 23.71], [-2.46, 2.83, 22.76], [-1.23, 0.71, 21.94], [-3.68, 0.71, 20.8], [-2.45, -1.41, 19.93], [-1.23, 0.72, 19.39]], "largest_force_eV_per_A": 0.016}, "run_times": ["structure search with the learned potential PET-MAD and D3 (32 atoms): 74 s on 16 vCPUs (AMD EPYC).", "r²SCAN+rVV10 relaxation of a slab in our DFT code, 5 runs (14 to 32 atoms): 37 to 329 s each on 16 vCPUs (AMD EPYC, Intel Xeon).", "r²SCAN+rVV10 single point of a slab in our DFT code, 5 runs (14 to 32 atoms): 33 to 490 s each on 16 vCPUs (AMD EPYC, Intel Xeon)."]}